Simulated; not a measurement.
{"formula": "KMnF3", "space_group": "Pm-3m", "property": "the elastic constants, and the bulk, shear and Young's moduli", "method": {"name": "small strains, starting from the crystal as relaxed in revTPSS", "program": "VASP 6.6.1", "run_in": "revTPSS", "as_run": ["VASP strained the relaxed crystal, in revTPSS."], "in_general": "The cell is strained slightly along each independent direction, its atoms are relaxed, and the elastic constants are read from the stresses, in the ground state's own method and magnetic order. The moduli are Hill's means for a dense polycrystal at 0 K. They say how a perfect crystal gives at first, and nothing of when it yields or breaks. Our DFT code, VASP or ABINIT gives the forces and stresses, and our own scripts fit the constants to them. Outside our DFT code they also relax the atoms, and they correct VASP's stress for its cutoff."}, "notes": ["VASP strained the relaxed crystal, in revTPSS."], "structure": {"cell": {"a": 4.205}, "sites": [["K", "1a", 0, 0, 0], ["Mn", "1b", 0.5, 0.5, 0.5], ["F", "3c", 0, 0.5, 0.5]], "relaxed_in": "revTPSS", "starting_structure": "a measured one from the Crystallography Open Database"}, "values": {"bulk_modulus_in_GPa": 64, "shear_modulus_in_GPa": 29, "Young's_modulus_in_GPa": 75}, "notes_on_the_results": {"notes": ["Elastic constants in GPa (atoms relaxed under strains of about 1%): C₁₁ = 114, C₁₂ = 38.2, C₄₄ = 23.8.", "A polycrystal, by Hill's mean: bulk modulus 63.5 GPa, shear modulus 28.7 GPa, Young's modulus 74.8 GPa, Poisson's ratio 0.30."]}, "run_times": {"this_calculation": ["The learned potential PET-OMat, finite-difference Hessian to precondition DFT's relaxation, 3 runs (10 atoms): 1 s each on 4 vCPUs (Intel Xeon), summing to 3 s.", "VASP, revTPSS relaxation in a fixed cell for the elastic constants, 3 runs (10 atoms, 5×5×5 k-mesh, spin-polarised, 1 step): 2.0 to 18 min each on 16 vCPUs, summing to 34 min.", "Together these used 9.2 vCPU-hours."]}}